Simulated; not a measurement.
{"material": "amorphous SiO₂/largely crystalline HfO₂ with an oxide layer of 75% Y and 25% B", "family": "dipole layers between amorphous silica and largely crystalline hafnia", "design": {"dopant": "Y", "codopant": "B", "share": 25}, "added_cations_1e14_per_cm2": {"B": 1.81, "Y": 5.44}, "method": "Learned potentials made this structure. NEP89 quenched the two films, and PET-MAD relaxed them, and then, with every mass set to 25 u, melted the middle of the stack at 5000 K, held it at 3200 K for 4.5 ps, cooled it to 1400 K in 9 ps and then to 100 K, and relaxed it. r²SCAN at 500 eV (PAW, Γ point, dipole correction) then relaxed it for up to 12 steps, towards 0.12 eV/Å. Atoms tagged 0 stayed where the potentials put them, and those tagged 2 moved as one body. The undoped stacks' and crystalline oxides' values were calculated beforehand in the DFT code, with the same PAW files. A threshold shift is the vacuum step of a blank, which is the same stack with a layer of HfO₂, less this stack's.", "check_against_measurements": "This method missed its check: for six elements, differences between mean shifts were 0.32 V off, where 0.25 was allowed and predicting no change gives 0.44. That supports a large change's direction, and not its size. The other quantities are unchecked. No measured shift was compared for B. Measured with Y alone, in other stacks: −0.14 V for 0.1 nm of its oxide, and −0.22 V for 0.7 nm (Zheng et al., IEEE Transactions on Electron Devices, 2022).", "limits": "There is no silicon channel, gate metal or fixed charge, and the layer was put at the interface by hand. The potentials have no explicit long-range electrostatics. PET-MAD's energies favour large dipoles more than r²SCAN's do, so it probably exaggerates differences between layers. The slab's free faces can set its gap. The melt's height is fixed by an assumed volume for each oxide, which the added thickness mostly repeats.", "note": "This is one small glass. Its step scatters from glass to glass by 0.6 to 1.2 V, depending on the layer, so only the mean of many is a prediction. A state's shares are as the DFT code divides it among the atoms, and another division would give other shares.", "zero_of_the_shifts": "The blank only adds HfO₂ to HfO₂, which should shift nothing, yet its vacuum step lies 0.26 ± 0.05 V from that of the stack with no layer, for an unknown cause. So the zero of these shifts is unsure by about that much, and those from the blank were mostly more negative than the measured ones.", "threshold_shift_of_all_cells_V": {"mean": -0.289, "standard_error": 0.069, "cells": 127, "mean_from_the_stack_with_no_layer": -0.021}, "r2SCAN": {"vacuum_step_hafnia_less_silica_eV": -1.569, "slab_gap_eV": 4.246, "highest_filled_state_shares": {"Si": 0.02, "O": 0.95, "Hf": 0.02, "Y": 0.01, "B": 0.0}, "lowest_empty_state_shares": {"Si": 0.0, "O": 0.44, "Hf": 0.52, "Y": 0.04, "B": 0.0}, "threshold_shift_V": -0.036, "largest_force_left_eV_per_angstrom": 0.098, "dopants": {"B": {"effective_coordination_number": 2.92, "oxygen_bond_angstrom": 1.373, "share_of_its_oxygens_on_Si": 0.33, "share_of_its_oxygens_on_Hf": 0.5}, "Y": {"effective_coordination_number": 5.05, "oxygen_bond_angstrom": 2.242, "share_of_its_oxygens_on_Si": 0.42, "share_of_its_oxygens_on_Hf": 0.54}}, "Si_O_Si_bridges": 41, "oxygens_on_one_Si": 14, "O_O_bonds": 0}, "structure_from_the_learned_potentials": {"cell_angstrom": [10.5, 10.5, 29.0], "elements": "Si Si O O Si O O Si O Si Si Si O O O O Si Si O O O O Si O O O O O Si O Si O O O O O Si O Si O Si O O O O O O O O O Si O Si Si Si Si O Si O O O O O Si Si O O O O O O Si O Hf O Hf O O O O O O O O O Hf O Hf Hf O O O O O O Hf Hf O Hf Hf O O O O O O Hf Hf O Hf Hf Hf O O Hf O Hf O O Hf O Hf O O Hf Hf O Hf O O O O O O Hf O O O O Hf O Hf O O O Y Y O O O O Y O O B O O O Y B O O Y Y", "tags": "01100001000110100010110101011010010101101011100000010111000111101101010122212111112121121221121211112112222111212221222222221211222111221122111111111111111111111111", "positions_angstrom": [[4.136, 7.156, 6.254], [7.422, 0.393, 11.362], [7.681, 1.863, 10.674], [8.192, 3.64, 8.573], [0.783, 10.255, 5.906], [3.46, 0.611, 8.939], [5.888, 6.121, 8.473], [4.377, 6.18, 11.586], [10.328, 5.417, 7.851], [1.398, 2.364, 6.4], [1.23, 7.497, 5.826], [7.428, 5.817, 11.719], [8.008, 9.62, 10.524], [1.045, 3.868, 5.976], [2.478, 2.846, 9.826], [9.166, 0.664, 8.772], [3.33, 0.616, 7.331], [4.938, 7.411, 8.87], [5.834, 5.545, 11.877], [4.761, 0.127, 6.792], [5.177, 2.006, 13.189], [8.089, 6.285, 13.079], [5.347, 4.935, 7.451], [5.285, 9.657, 15.085], [4.253, 4.158, 8.36], [7.838, 0.341, 12.912], [7.31, 9.97, 7.008], [1.1, 6.678, 9.992], [8.69, 8.162, 10.361], [4.71, 5.647, 6.135], [8.427, 3.209, 10.136], [0.608, 2.029, 7.781], [0.932, 1.259, 5.271], [1.027, 0.68, 10.026], [3.703, 7.352, 7.813], [3.491, 4.994, 10.865], [5.804, 9.42, 7.076], [4.949, 2.816, 10.606], [0.932, 7.403, 11.457], [8.168, 1.87, 6.626], [10.452, 1.56, 9.183], [9.794, 10.191, 6.503], [1.22, 0.047, 16.762], [5.773, 0.327, 11.327], [3.624, 6.613, 12.953], [0.265, 6.257, 5.382], [1.03, 7.616, 7.455], [5.348, 8.243, 6.008], [2.071, 10.156, 6.925], [5.714, 8.797, 8.58], [7.937, 3.423, 6.999], [10.006, 2.789, 10.133], [8.584, 0.428, 7.25], [2.534, 1.237, 10.111], [3.818, 3.757, 9.877], [5.0, 8.675, 16.354], [6.418, 3.913, 6.822], [10.377, 4.962, 6.289], [2.784, 7.264, 5.398], [4.502, 7.344, 10.431], [9.887, 8.106, 11.502], [8.098, 4.451, 11.096], [3.276, 1.005, 11.536], [0.256, 6.779, 8.62], [4.804, 1.571, 11.642], [7.58, 7.03, 10.63], [2.973, 2.084, 6.702], [9.448, 7.735, 8.984], [0.846, 8.879, 5.055], [0.73, 6.276, 12.619], [8.918, 4.305, 6.044], [1.744, 1.024, 15.52], [3.585, 0.311, 23.881], [10.204, 7.309, 22.417], [6.071, 2.06, 22.117], [10.11, 5.777, 19.293], [6.068, 5.558, 22.124], [4.896, 9.483, 17.878], [0.021, 3.517, 14.409], [7.634, 0.012, 19.675], [7.06, 2.508, 18.803], [3.524, 8.085, 16.011], [0.819, 9.057, 22.125], [9.71, 1.662, 17.999], [0.817, 5.56, 22.13], [1.69, 7.364, 16.688], [4.638, 1.918, 18.101], [2.292, 2.06, 23.509], [9.315, 0.144, 16.424], [8.833, 3.808, 23.886], [8.794, 2.064, 21.921], [1.598, 5.196, 19.311], [7.548, 4.884, 16.918], [3.547, 2.066, 21.925], [7.322, 0.423, 16.762], [10.204, 3.809, 22.414], [3.601, 1.954, 19.806], [9.433, 6.1, 15.364], [1.894, 3.98, 17.455], [8.759, 2.102, 19.75], [6.069, 9.058, 22.122], [10.105, 0.397, 20.307], [10.362, 7.454, 20.361], [3.545, 9.057, 21.928], [3.582, 3.809, 23.883], [8.791, 5.558, 21.929], [2.29, 5.558, 23.514], [3.801, 8.97, 19.623], [8.87, 9.0, 15.447], [8.917, 8.888, 19.794], [2.29, 9.058, 23.512], [0.834, 0.581, 18.705], [8.833, 0.312, 23.876], [8.832, 7.309, 23.887], [7.539, 9.057, 23.51], [2.713, 7.637, 18.63], [10.207, 0.309, 22.408], [6.392, 3.808, 23.935], [3.542, 5.558, 21.927], [7.541, 2.06, 23.506], [3.582, 7.308, 23.882], [4.957, 0.31, 22.411], [6.394, 0.311, 23.935], [1.142, 3.807, 23.941], [3.499, 5.665, 19.726], [7.539, 5.558, 23.512], [4.397, 3.83, 20.258], [9.168, 4.305, 15.96], [1.144, 0.31, 23.935], [1.142, 7.311, 23.945], [6.391, 7.31, 23.938], [9.785, 9.54, 18.08], [4.917, 0.328, 20.216], [2.467, 0.012, 19.688], [4.954, 3.809, 22.41], [8.793, 9.055, 21.927], [3.816, 4.781, 17.912], [4.696, 7.255, 20.275], [0.819, 2.061, 22.122], [4.954, 7.307, 22.411], [1.181, 8.016, 14.878], [6.194, 0.607, 18.453], [0.005, 6.903, 17.679], [9.692, 3.839, 20.153], [0.174, 1.103, 14.825], [8.162, 7.235, 16.836], [9.647, 7.586, 13.8], [5.523, 2.815, 15.331], [6.109, 7.565, 16.582], [3.724, 3.758, 13.967], [8.202, 7.216, 19.031], [2.082, 5.088, 13.859], [2.722, 0.344, 14.512], [10.388, 4.286, 17.493], [9.991, 2.307, 14.658], [1.923, 8.554, 11.912], [1.853, 2.394, 18.888], [2.064, 2.49, 16.13], [5.72, 3.763, 17.358], [4.735, 2.951, 14.198], [8.708, 2.228, 15.212], [1.966, 5.498, 16.035], [2.989, 8.8, 13.801], [6.589, 0.812, 14.601]]}, "structure_after_r2SCAN": {"cell_angstrom": [10.5, 10.5, 29.0], "elements": "Si Si O O Si O O Si O Si Si Si O O O O Si Si O O O O Si O O O O O Si O Si O O O O O Si O Si O Si O O O O O O O O O Si O Si Si Si Si O Si O O O O O Si Si O O O O O O Si O Hf O Hf O O O O O O O O O Hf O Hf Hf O O O O O O Hf Hf O Hf Hf O O O O O O Hf Hf O Hf Hf Hf O O Hf O Hf O O Hf O Hf O O Hf Hf O Hf O O O O O O Hf O O O O Hf O Hf O O O Y Y O O O O Y O O B O O O Y B O O Y Y", "tags": "01100001000110100010110101011010010101101011100000010111000111101101010122212111112121121221121211112112222111212221222222221211222111221122111111111111111111111111", "positions_angstrom": [[4.136, 7.156, 6.254], [7.481, 0.368, 11.286], [7.71, 1.865, 10.654], [8.192, 3.64, 8.573], [0.783, 10.255, 5.906], [3.46, 0.611, 8.939], [5.888, 6.121, 8.473], [4.442, 6.108, 11.547], [10.328, 5.417, 7.851], [1.398, 2.364, 6.4], [1.23, 7.497, 5.826], [7.48, 5.789, 11.71], [8.101, 9.602, 10.476], [1.045, 3.868, 5.976], [2.479, 2.821, 9.851], [9.166, 0.664, 8.772], [3.33, 0.616, 7.331], [4.938, 7.411, 8.87], [5.895, 5.472, 11.799], [4.761, 0.127, 6.792], [5.317, 1.879, 13.093], [8.106, 6.224, 13.091], [5.347, 4.935, 7.451], [5.48, 9.432, 14.945], [4.253, 4.158, 8.36], [7.917, 0.292, 12.822], [7.31, 9.97, 7.008], [1.166, 6.643, 9.931], [8.747, 8.136, 10.37], [4.71, 5.647, 6.135], [8.468, 3.206, 10.122], [0.608, 2.029, 7.781], [0.932, 1.259, 5.271], [1.03, 0.656, 10.03], [3.703, 7.352, 7.813], [3.522, 4.932, 10.87], [5.804, 9.42, 7.076], [4.981, 2.757, 10.548], [1.027, 7.339, 11.396], [8.168, 1.87, 6.626], [10.465, 1.543, 9.177], [9.794, 10.191, 6.503], [1.445, -0.16, 16.532], [5.838, 0.257, 11.192], [3.718, 6.5, 12.931], [0.265, 6.257, 5.382], [1.03, 7.616, 7.455], [5.348, 8.243, 6.008], [2.071, 10.156, 6.925], [5.714, 8.797, 8.58], [7.937, 3.423, 6.999], [10.04, 2.78, 10.124], [8.584, 0.428, 7.25], [2.538, 1.209, 10.117], [3.836, 3.707, 9.861], [5.22, 8.409, 16.181], [6.418, 3.913, 6.822], [10.377, 4.962, 6.289], [2.784, 7.264, 5.398], [4.521, 7.307, 10.432], [9.972, 8.031, 11.48], [8.181, 4.45, 11.084], [3.326, 0.958, 11.51], [0.256, 6.779, 8.62], [4.868, 1.489, 11.56], [7.618, 7.035, 10.66], [2.973, 2.084, 6.702], [9.462, 7.715, 8.98], [0.846, 8.879, 5.055], [0.85, 6.162, 12.507], [8.918, 4.305, 6.044], [1.925, 0.828, 15.296], [3.897, 0.038, 23.665], [10.517, 7.036, 22.202], [6.383, 1.787, 21.902], [10.376, 5.481, 19.128], [6.381, 5.286, 21.909], [5.19, 9.192, 17.71], [0.161, 3.246, 14.166], [7.937, -0.253, 19.487], [7.321, 2.232, 18.649], [3.716, 7.873, 15.882], [1.132, 8.784, 21.91], [9.966, 1.403, 17.798], [1.13, 5.287, 21.915], [1.896, 7.11, 16.549], [4.907, 1.627, 17.894], [2.604, 1.787, 23.294], [9.56, -0.122, 16.24], [9.146, 3.535, 23.67], [9.106, 1.792, 21.706], [1.853, 4.923, 19.142], [7.812, 4.603, 16.796], [3.859, 1.794, 21.71], [7.563, 0.165, 16.599], [10.517, 3.536, 22.199], [3.879, 1.677, 19.593], [9.675, 5.79, 15.205], [2.128, 3.743, 17.274], [9.038, 1.814, 19.555], [6.382, 8.785, 21.906], [10.42, 0.14, 20.103], [10.641, 7.185, 20.153], [3.858, 8.784, 21.713], [3.895, 3.536, 23.668], [9.104, 5.285, 21.714], [2.603, 5.285, 23.298], [4.085, 8.691, 19.432], [9.044, 8.715, 15.354], [9.222, 8.62, 19.581], [2.603, 8.785, 23.297], [1.119, 0.332, 18.486], [9.146, 0.039, 23.66], [9.144, 7.036, 23.672], [7.852, 8.785, 23.294], [2.968, 7.354, 18.48], [10.52, 0.037, 22.193], [6.704, 3.535, 23.72], [3.854, 5.285, 21.712], [7.854, 1.787, 23.29], [3.894, 7.035, 23.667], [5.27, 0.037, 22.196], [6.707, 0.038, 23.72], [1.454, 3.535, 23.726], [3.756, 5.411, 19.53], [7.852, 5.285, 23.297], [4.707, 3.557, 20.02], [9.406, 4.008, 15.815], [1.457, 0.037, 23.72], [1.454, 7.038, 23.73], [6.704, 7.037, 23.722], [10.109, 9.285, 17.886], [5.203, 0.058, 20.022], [2.756, -0.261, 19.446], [5.266, 3.536, 22.194], [9.106, 8.782, 21.712], [4.04, 4.533, 17.715], [4.992, 6.979, 20.068], [1.132, 1.788, 21.906], [5.267, 7.034, 22.196], [1.342, 7.829, 14.799], [6.477, 0.34, 18.288], [0.219, 6.625, 17.528], [9.991, 3.538, 19.972], [0.356, 0.842, 14.599], [8.334, 6.898, 16.673], [9.799, 7.379, 13.733], [5.693, 2.672, 15.226], [6.295, 7.256, 16.349], [3.906, 3.644, 13.856], [8.407, 6.999, 18.858], [2.196, 4.879, 13.683], [2.961, 0.203, 14.315], [10.622, 4.022, 17.347], [10.144, 2.036, 14.446], [2.025, 8.474, 11.85], [2.143, 2.133, 18.674], [2.208, 2.298, 15.903], [5.955, 3.53, 17.271], [4.908, 2.826, 14.094], [8.893, 1.958, 15.06], [2.159, 5.265, 15.862], [3.142, 8.62, 13.718], [6.714, 0.659, 14.531]]}, "run_times": ["melt and quench of 2 cells with the learned potential PET-MAD, 64 runs (164 atoms): 1,966 to 5,581 s each on 4 vCPUs (AMD EPYC, Intel Xeon).", "r²SCAN relaxation, 127 runs (164 atoms): 121 to 955 s each on 16 vCPUs (AMD EPYC, Intel Xeon).", "HSE06 single point, 4 runs (164 atoms): 541 to 671 s each on 16 vCPUs (AMD EPYC)."]}